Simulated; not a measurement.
{"formula": "IrPS", "space_group": "P2_13", "property": "doping limits", "method": {"name": "r²SCAN supercells of the charged native defects, at one k-point, corrected for their size, and set against HSE06's band edges", "program": "VASP 6.6.1, with our DFT code for the band edges and the permittivity, and pydefect 0.10.1 for the correction", "known_error": "Where two crystals' limits differed by 0.75 eV or more, the one with the lower value had reached the higher measured carrier density in 26 of 26 p-type pairs, mostly against three oxides, and 36 of 47 n-type ones, and in wide gaps the limits can be too hopeful by 0.7 eV or more."}, "notes": ["A limit is the Fermi level at which the first of these native defects costs nothing, and says nothing of whether a dopant dissolves or is shallow.", "The remaining notes are on the crystal's structure and ground state.", "The gap in r²SCAN is typically 20 to 30% too narrow, by our tests."], "values": {"host_band_gap_eV": 2.71, "p_type_limit_above_valence_band_eV": 0.28, "n_type_limit_below_conduction_band_eV": -0.09, "growth_for_these_limits": "the best for each doping"}, "structure": {"cell": {"a": 5.667}, "sites": [["Ir", "4a", 0.2562, 0.2562, 0.2562], ["P", "4a", 0.8616, 0.8616, 0.8616], ["S", "4a", 0.64, 0.64, 0.64]], "relaxed_in": "r²SCAN", "starting_structure": "a calculated one from the Materials Project"}, "ground_state": {"method": "r²SCAN", "program": "our DFT code", "energy_above_hull_meV_per_atom": 14, "magnetic_order": "none"}, "notes_on_the_results": {"notes": ["The limits are from vacancies of Ir, P and S; the vacancy of a whole PS group; interstitial Ir, P and S; the antisites Ir on P, Ir on S, P on Ir, P on S, S on Ir and S on P. Net charges are in brackets, with any spin. The elements' usual charges are no guide here, so each is taken with its electrons paired at growing charges of both signs, up to one that is too great for it, and beyond 4 only as far as its ions' full charges lead. Unpaired electrons are tried where one of those states has a level for them. A listed state needn't be the defect's stable one anywhere in the gap, and at a high charge may include carriers that the host traps beside it. A defect that rebuilds its bonds in a way that wasn't calculated may cost less, which would make a limit too hopeful. No group was calculated as an interstitial. The supercell has 48 atoms, and its images lie 9.8 Å apart. There, at one mean-value k-point, away from Γ, VASP relaxed 204 defect structures with PBEsol, and then, with r²SCAN, each defect's best at each charge that it held. A relaxation stops, often at its first step in the second functional, once it is predicted to gain under 4 meV more in the first or 8 meV in the second, and that gain is counted. One that runs out of steps may have up to 50 meV left. The size correction (after Kumagai and Oba) uses a static permittivity of 15.6.", "Aligned by the mean electrostatic potential, HSE06's valence-band top lies 0.39 eV below r²SCAN's, and its conduction-band bottom 0.19 eV above r²SCAN's, whose gap is 2.13 eV with the supercell's settings. These values leave out spin–orbit coupling, which narrows the ground state's gap by 0.06 eV. In compounds of Ir, HSE06's gap may err either way, and the limits with it, which we haven't checked. The chemical potentials are bounded by the crystal's competing phases, calculated in our DFT code with r²SCAN at 0 K. Any lower form of its own formula is ignored.", "p-type limit: 0.28 eV, counted from the valence-band top into the gap. With the Fermi level there, S on P (+) costs nothing. By HSE06's edges that is too near the edge to tell whether p-type doping is hindered. This is in the growth that favours p-type doping most, with chemical potentials, counted from the elements at 0 K, of −1.49 eV for Ir, −0.50 eV for P and −0.63 eV for S, in equilibrium with solid IrP₂ from the Materials Project and solid IrP₃ from the Materials Project.", "In that growth, with the Fermi level at the valence-band top, the formation energies, in the order in which the donors would pin it, are −0.28 eV for S on P (+), 0.19 eV for P on Ir (2+), 0.70 eV for P on Ir (3+, spin 1/2), 1.40 eV for P on Ir (4+), 1.14 eV for S on Ir (3+), 2.10 eV for S on Ir (4+, spin 1/2), 2.41 eV for the Ir vacancy (4+, spin 1/2), 1.82 eV for the Ir vacancy (3+), 1.31 eV for S on Ir (2+, spin 1/2), 3.33 eV for interstitial P (5+), 3.20 eV for interstitial P (4+, spin 1/2), 1.87 eV for the S vacancy (2+), 4.33 eV for Ir on P (4+), 5.73 eV for Ir on S (5+), 3.45 eV for interstitial P (3+), 3.49 eV for the P vacancy (3+), 2.35 eV for the Ir vacancy (2+, spin 1/2), 4.83 eV for Ir on S (4+, spin 1/2), 4.95 eV for interstitial S (4+), 1.28 eV for P on Ir (+, spin 1/2), 3.87 eV for interstitial S (3+, spin 1/2), 4.03 eV for Ir on P (3+, spin 1/2), 4.13 eV for Ir on S (3+), 5.68 eV for interstitial Ir (4+, spin 1/2), 1.84 eV for S on Ir (+), 3.75 eV for the P vacancy (2+, spin 1/2), 3.93 eV for Ir on P (2+, spin 1), 6.07 eV for interstitial Ir (3+), 4.09 eV for interstitial P (2+, spin 1/2), 4.10 eV for Ir on S (2+, spin 1/2), 4.40 eV for interstitial S (2+), 2.68 eV for the S vacancy (+, spin 1/2), 3.06 eV for the Ir vacancy (+, spin 1), 6.20 eV for interstitial Ir (2+, spin 1/2), 3.32 eV for the P vacancy (+), 4.26 eV for Ir on S (+, spin 1), 4.28 eV for Ir on P (+, spin 1/2), 4.99 eV for interstitial P (+), 5.37 eV for the PS vacancy (+), 6.07 eV for interstitial S (+, spin 1/2) and 7.11 eV for interstitial Ir (+). Where a defect costs more at a greater charge, by these energies it never takes that charge with the Fermi level in the gap. S on P (+) has 1 S at 2.20 Å and 3 Ir at 2.35 Å, where P had 1 S at 2.18 Å and 3 Ir at 2.34 Å.", "n-type limit: −0.09 eV, counted from the conduction-band bottom into the gap, and so inside the band. Only with the Fermi level there would P on S (−) cost nothing. In a gap this wide, the error in that edge leaves it open whether n-type doping is hindered. This is in the growth that favours n-type doping most, with chemical potentials, counted from the elements at 0 K, of −1.56 eV for Ir, −1.06 eV for P and 0.00 eV for S, in equilibrium with elemental S and solid IrS₂ from the Materials Project.", "In that growth, with the Fermi level at the conduction-band bottom, the formation energies, in the order in which the acceptors would pin it, are 0.09 eV for P on S (−), 0.14 eV for S on P (−), 0.68 eV for S on P (2−, spin 1/2), 1.11 eV for the Ir vacancy (3−), 2.83 eV for the P vacancy (4−, spin 1/2), 3.67 eV for the P vacancy (5−), 2.22 eV for the P vacancy (3−, spin 1), 1.72 eV for the Ir vacancy (2−, spin 1/2), 3.18 eV for S on Ir (3−), 5.35 eV for the S vacancy (5−, spin 1/2), 4.39 eV for the S vacancy (4−, spin 1), 2.22 eV for the P vacancy (2−, spin 1/2), 3.58 eV for the S vacancy (3−, spin 1/2), 5.22 eV for the PS vacancy (4−, spin 1/2), 2.87 eV for S on Ir (2−, spin 1/2), 6.18 eV for Ir on S (4−, spin 1/2), 3.44 eV for the S vacancy (2−), 5.22 eV for the PS vacancy (3−, spin 1), 5.34 eV for Ir on S (3−), 5.47 eV for Ir on P (3−, spin 3/2), 3.94 eV for P on Ir (2−), 4.73 eV for Ir on S (2−, spin 1/2), 4.76 eV for Ir on P (2−, spin 1), 10.32 eV for interstitial S (4−), 2.61 eV for the Ir vacancy (−, spin 1), 8.04 eV for interstitial Ir (3−), 8.09 eV for interstitial P (3−), 5.42 eV for the PS vacancy (2−, spin 1/2), 2.80 eV for the P vacancy (−), 2.87 eV for S on Ir (−), 3.60 eV for P on Ir (−, spin 1/2), 3.65 eV for the S vacancy (−, spin 1/2), 7.43 eV for interstitial P (2−, spin 1/2), 7.92 eV for interstitial S (2−), 8.06 eV for interstitial Ir (2−, spin 1/2), 4.30 eV for Ir on S (−), 4.42 eV for Ir on P (−, spin 1/2), 5.88 eV for the PS vacancy (−, spin 1), 6.90 eV for interstitial P (−), 7.44 eV for interstitial S (−, spin 1/2) and 7.81 eV for interstitial Ir (−). Where a defect costs more at a greater charge, by these energies it never takes that charge with the Fermi level in the gap. P on S (−) has 1 P at 2.18 Å and 3 Ir at 2.40 Å, where S had 1 P at 2.18 Å and 3 Ir at 2.41 Å.", "The S vacancy (4+), the S vacancy (3+), the PS vacancy (3+), the PS vacancy (2+), P on S (+), S on P (3+) and S on P (2+) are left out, since each doesn't hold that charge here, and takes electrons from the valence band or from distant atoms. Interstitial S (3−), Ir on P (4−), P on Ir (4−), P on Ir (3−), P on S (3−), P on S (2−), S on Ir (5−), S on Ir (4−) and S on P (3−) are left out, since each doesn't hold that charge here, and gives electrons to the conduction band or to distant atoms. Whether a defect holds a charge was tested only in PBEsol or r²SCAN, so a state that is left out might be held with the Fermi level between r²SCAN's band edge and HSE06's. Both limits lie beyond r²SCAN's own band edges, so such a state could pin the Fermi level sooner. A hole or an electron in a wide orbital that is made of a band's own states is taken to move with that band's edge from r²SCAN to HSE06. The formation energies above include that change, which is 0.39 eV for the Ir vacancy (4+, spin 1/2), 0.39 eV for the P vacancy (2+, spin 1/2), 0.78 eV for Ir on S (5+), 0.39 eV for Ir on S (4+, spin 1/2), 0.78 eV for P on Ir (4+), 0.39 eV for P on Ir (3+, spin 1/2), 0.78 eV for S on Ir (4+, spin 1/2), 0.38 eV for the S vacancy (4−, spin 1), 0.57 eV for the S vacancy (5−, spin 1/2), 0.19 eV for interstitial Ir (2−, spin 1/2), 0.38 eV for interstitial P (3−), 0.19 eV for interstitial P (2−, spin 1/2), 0.38 eV for interstitial S (2−), 0.76 eV for interstitial S (4−), 0.19 eV for interstitial S (−, spin 1/2), 0.19 eV for Ir on P (2−, spin 1), 0.38 eV for Ir on P (3−, spin 3/2), 0.38 eV for Ir on S (3−), 0.19 eV for Ir on S (2−, spin 1/2), 0.57 eV for Ir on S (4−, spin 1/2), 0.38 eV for P on Ir (2−), 0.19 eV for P on Ir (−, spin 1/2) and 0.19 eV for S on P (2−, spin 1/2).", "The remaining notes are on the crystal's structure and ground state.", "The crystal lies 14 meV per atom above another structure of this formula, one built by analogy with a form of IrSbS, in space group Pca2_1."]}, "run_times": {"this_property": ["Our DFT code, r²SCAN single point (12 atoms, 54 k-points): 9 s on 4 vCPUs (Intel Xeon).", "Our DFT code, HSE06 single point with band energies (12 atoms, 54 k-points, bands at 5 k-points): 49 s on 16 vCPUs (AMD EPYC).", "Our DFT code, r²SCAN single point with band energies (12 atoms, 5×5×5 k-mesh, bands at 4 k-points): 8 s on 4 vCPUs (Intel Xeon).", "Our DFT code, r²SCAN DFPT Γ-point phonons, permittivity and Born charges with their ground state (12 atoms, 5×5×5 k-mesh, further k-points of its own for the field's response): 25 s on 16 vCPUs (AMD EPYC).", "pydefect, finite-size charge corrections, 307 runs: 1 to 4 s each on 4 vCPUs, summing to 10 min.", "Its runs, timed or not, include those on the perfect crystal, and any on an element, but not those behind its hull of competing phases."]}}